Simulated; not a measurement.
{"formula": "SrHCl3", "space_group": "P2_1/c", "property": "spin–orbit splittings at the band edges", "method": {"name": "r²SCAN with spin–orbit coupling", "program": "dft", "known_error": "In our tests on 11 semiconductors with no atom heavier than tellurium, r²SCAN's split-off energies were typically 5% under the measured ones (in Carrier and Wei, arXiv:cond-mat/0403409), while its gaps are usually too narrow, and its spin splittings have had only one test against measurement (Sakano et al., arXiv:1205.3005)."}, "notes": ["The bands, and so the gap, were made self-consistent with spin–orbit coupling, with no atom moved.", "The crystal has an inversion, which with time reversal keeps every level twofold, so no band's spins are split.", "Coordinates of k are in the reciprocal axes of the conventional cell.", "The remaining notes are on the crystal's structure and ground state.", "The gap of a halide in r²SCAN is typically 25 to 35% too narrow, by our tests."], "structure": {"cell": {"a": 7.637, "b": 8.22, "c": 10.644, "beta": 134.23}, "sites": [["Sr", "4e", 0.1171, 0.1365, 0.2429], ["H", "4e", 0.2856, 0.5526, 0.156], ["Cl", "4e", 0.1175, 0.1623, 0.9695], ["Cl", "4e", 0.2863, 0.0036, 0.7759], ["Cl", "4e", 0.3284, 0.6347, 0.0095]], "relaxed_in": "r²SCAN", "starting_structure": "a calculated one from the Alexandria database"}, "values": {"r²SCAN_gap_without_the_coupling_eV": 6.19, "r²SCAN_gap_with_the_coupling_eV": 6.19, "valence_top_at": "zone-boundary point k = (0.5, 0, 0)", "conduction_bottom_at": "Γ", "valence_spin_splitting_meV": 0, "valence_spin_splitting_coefficient_α_eV_Å": 0, "conduction_spin_splitting_meV": 0, "conduction_spin_splitting_coefficient_α_eV_Å": 0}, "ground_state": {"method": "r²SCAN", "program": "dft", "energy_above_hull_meV_per_atom": 23, "magnetic_order": "none"}, "notes_on_the_results": {"notes": ["Without the coupling, neither edge is a threefold level that lies clear of the other bands, so no split-off energy is given."]}, "run_times": {"this_property": ["r²SCAN+SOC single point with band energies (20 atoms, 3×3×3 k-mesh, with a search for the band edges over many further k-points): 25 s on 16 vCPUs (Intel Xeon)."]}}